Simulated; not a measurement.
{"formula": "Fr2Na3Cl5", "space_group": "Immm", "property": "band gap", "method": {"name": "HSE06, without phonons or spin–orbit coupling, but for the values that name the coupling", "program": "dft"}, "notes": ["The change that spin–orbit coupling makes to the gap is from HSE06 made self-consistent with it.", "The remaining notes are on the crystal's structure and ground state.", "Nearly all the compounds of Fr from which the hull is built are copies of like elements' compounds, so a missing competing phase is likelier than usual."], "values": {"band_gap_eV": 5.56, "gap_type": "direct", "valence_top_at": "Γ", "conduction_bottom_at": "Γ", "least_direct_gap_eV": 5.56, "band_gap_with_spin_orbit_eV": 5.47, "least_direct_gap_with_spin_orbit_eV": 5.47}, "structure": {"cell": {"a": 4.581, "b": 5.508, "c": 24.88}, "sites": [["Fr", "4i", 0, 0, 0.3885], ["Na", "2a", 0, 0, 0], ["Na", "4i", 0, 0, 0.2159], ["Cl", "2d", 0.5, 0, 0.5], ["Cl", "4i", 0, 0, 0.108], ["Cl", "4j", 0.5, 0, 0.2742]], "relaxed_in": "r²SCAN+rVV10", "starting_structure": "a guess, made by putting other elements into another crystal's structure, with its cell estimated from like compounds, by learned potentials and a fit to DFT's volumes"}, "ground_state": {"method": "r²SCAN+rVV10", "program": "dft", "energy_above_hull_meV_per_atom": 63, "band_gap_eV": 4.69, "band_gap_with_spin_orbit_eV": 4.62, "magnetic_order": "none"}, "notes_on_the_results": {"on_the_method": {"known_error": "In our tests on ten ionic halides to which it gave 4 to 6 eV, HSE06 was 1.1 to 2.6 eV narrower than the measured band gap."}}, "run_times": {"this_property": ["HSE06 single point with band energies (10 atoms, 25 k-points, bands at 6 k-points): 14 s on 16 vCPUs (Intel Xeon).", "HSE06 single point (10 atoms, 15 k-points): 7 s on 16 vCPUs (Intel Xeon).", "HSE06+SOC single point (10 atoms, 15 k-points): 2.9 min on 32 vCPUs (Intel Xeon).", "Together these used 97 vCPU-minutes."]}}